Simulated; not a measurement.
{"formula": "K2Eu2BiSb", "space_group": "P4mm", "property": "a calculation that gave no result", "of": {"calculation": "magnetocrystalline anisotropy", "settings": {"functional": "r2SCAN", "self-consistent": true}}, "method": {"name": "magnetocrystalline anisotropy, for the crystal as relaxed in r²SCAN+rVV10", "program": "dft"}, "notes": ["The remaining notes are on the crystal's structure and ground state.", "r²SCAN can make the volume of a compound of divalent Eu 5% too small.", "r²SCAN puts europium's filled 4f states too high, so the real gap may be much wider than r²SCAN's.", "With spin–orbit coupling a gap in r²SCAN+rVV10 is usually too narrow, so it needn't be nearer the real one than the gap without.", "r²SCAN+rVV10 can choose the wrong magnetic order, or give one to a crystal that really has none."], "caution": "The crystal's structure or ground state is in some doubt; see the notes after the results.", "structure": {"cell": {"a": 5.427, "c": 8.508}, "sites": [["K", "1a", 0, 0, 0], ["K", "1b", 0.5, 0.5, 0.2575], ["Eu", "2c", 0.5, 0, 0.6343], ["Bi", "1a", 0, 0, 0.4132], ["Sb", "1b", 0.5, 0.5, 0.8442]], "relaxed_in": "r²SCAN+rVV10", "starting_structure": "a calculated one from the Open Quantum Materials Database"}, "ground_state": {"method": "r²SCAN+rVV10", "program": "dft", "energy_above_hull_meV_per_atom": 66, "magnetic_order": "ferromagnetic", "kind_of_order_is_decided_in_this_method": false}, "notes_on_the_results": {"notes": ["The anisotropy is not settled, since in the self-consistent runs with spin–orbit coupling it has next to no gap. Second variation gives K = 0.132 MJ/m³, which isn't given as a value. Spin–orbit coupling is added to the collinear state by second variation. In r²SCAN the spin moments within atomic spheres are Eu 6.92, Bi −0.07, Sb −0.07 μB. The net spin moment gives μ₀M = 0.65 T. Without spin–orbit coupling, and on a rough k-mesh, the gap is about 0.2 eV. The finest k-mesh has 512 points, with 141 empty bands and a smearing of 0.05 eV.", "The remaining notes are on the crystal's structure and ground state.", "The magnetic order is undecided, since the lowest states are too close to rank with confidence.", "The gap depends on the order: in r²SCAN+rVV10 and on the same k-points, another state, with opposed spins and no net moment, has a gap that is 0.09 eV wider."]}, "run_times": {"this_calculation": ["r²SCAN single point with force-theorem magnetic anisotropy, 2 runs (6 atoms, 64 k-points, spin-polarised): 94 s and 4.5 min (512-point k-mesh for the non-self-consistent bands) on 4 vCPUs (Intel Xeon).", "pymatgen, Ewald sums of magnetic dipoles: 1 s on 4 vCPUs (Intel Xeon).", "r²SCAN+SOC single point (6 atoms, 64 k-points): 3.3 min on 4 vCPUs (Intel Xeon).", "Together these used 38 vCPU-minutes."]}}